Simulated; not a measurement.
{"formula": "NH4FePO4·H2O", "space_group": "Pc", "property": "altermagnetism and spin splitting", "method": {"name": "r²SCAN+U+rVV10 (U = 2.5 eV on Fe)", "program": "dft", "known_error": "Its classing of a given order agreed with a second analysis for all 137 antiferromagnets in our tests, so it is as sure as the calculated order and structure."}, "notes": ["In the calculated order, spins are opposed in all of the Fe–Fe pairs at 3.61 Å and in none at 3.82 Å. The real crystal's pattern can be another.", "The remaining notes are on the crystal's structure and ground state.", "In our tests on oxides, the gap in r²SCAN with a U missed measured ones by 0.5 eV on average, and was about as often too wide as too narrow.", "r²SCAN+U+rVV10 can choose the wrong magnetic order, or give one to a crystal that really has none.", "With a U, an order of the d orbitals can distort a crystal far more than it really does."], "structure": {"cell": {"a": 4.783, "b": 8.753, "c": 7.186, "beta": 128.32}, "sites": [["N", "2a", 0, 0.0298, 0], ["H", "2a", 0.1129, 0.1113, 0.1294], ["H", "2a", 0.1993, 0.0323, 0.5151], ["H", "2a", 0.3421, 0.2915, 0.8522], ["H", "2a", 0.5227, 0.3069, 0.1232], ["H", "2a", 0.8352, 0.0808, 0.8338], ["H", "2a", 0.8423, 0.0421, 0.5157], ["Fe", "2a", 0.8782, 0.4777, 0.0147], ["P", "2a", 0.4434, 0.3018, 0.513], ["O", "2a", 0.1393, 0.3256, 0.5245], ["O", "2a", 0.3616, 0.3711, 0.2849], ["O", "2a", 0.5257, 0.1306, 0.5294], ["O", "2a", 0.5702, 0.2847, 0.0113], ["O", "2a", 0.7869, 0.3891, 0.7205]], "relaxed_in": "r²SCAN+U+rVV10 (U = 2.5 eV on Fe)", "starting_structure": "a calculated one from the Materials Project"}, "values": {"is_altermagnet": false, "largest_spin_moment_within_a_sphere_μB": 3.43, "best_other_order_less_best_altermagnet_meV_per_magnetic_atom": -0.6}, "ground_state": {"method": "r²SCAN+U+rVV10", "program": "dft", "energy_above_hull_meV_per_atom": 0, "magnetic_order": "antiferromagnetic"}, "notes_on_the_results": {"notes": ["It isn't an altermagnet, since a translation takes one spin's atoms to the other's, which makes the two spins' bands the same at every k-point. Of the orders that were searched, the best altermagnet lies 0.6 meV per Fe higher. That compares the best order of each sort on the structure and k-points of the search's rougher runs, and so leaves out what each gains by relaxing.", "The remaining notes are on the crystal's structure and ground state.", "The crystal's relaxation began in space group Pmn2_1 with 28 atoms in the primitive cell, and didn't keep that symmetry."]}}